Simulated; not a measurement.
{"formula": "YScMo2C3", "space_group": "Cm", "property": "plasma frequency and Fermi velocity", "method": {"name": "r²SCAN", "program": "The DFT code and BoltzTraP2 26.3.1", "known_error": "In our tests on 28 metals, its plasma frequencies missed the measured ones by 13% in the median and were mostly too high, most of all in the magnets Fe and FeSn, at 1.7 and 2.6 times the measured."}, "notes": ["BoltzTraP2 interpolated the bands from 1589 irreducible k-points. The sums over the Fermi surface are at 300 K, without spin–orbit coupling. The plasma frequency is Drude's, unscreened. All electrons are taken to have one mean free path λ, which isn't calculated. Correlations that make electrons heavier are left out."], "structure": {"cell": {"a": 11.203, "b": 3.33, "c": 5.572, "beta": 109.31}, "sites": [["Y", "2a", 0, 0, 0], ["Sc", "2a", 0.2332, 0, 0.6323], ["Mo", "2a", 0.4667, 0, 0.4523], ["Mo", "2a", 0.762, 0, 0.1878], ["C", "2a", 0.3378, 0, 0.0655], ["C", "2a", 0.6175, 0, 0.334], ["C", "2a", 0.8818, 0, 0.562]], "relaxed_in": "r²SCAN", "starting_structure": "a calculated one from the Open Quantum Materials Database"}, "values": {"plasma_frequency_eV": 2.58, "rms_fermi_velocity_1e5_m_per_s": 3.32, "resistivity_times_mean_free_path_1e-16_ohm_m2": 27.4, "lowest_plasma_frequency_eV": 1.92, "highest_plasma_frequency_eV": 3.2, "resistivity_times_mean_free_path_along_best_axis_1e-16_ohm_m2": 18.0, "resistivity_times_mean_free_path_along_worst_axis_1e-16_ohm_m2": 51.1}, "ground_state": {"method": "r²SCAN", "program": "dft", "energy_above_hull_meV_per_atom": 60, "magnetic_order": "none"}, "notes_on_the_results": {"notes": ["The plasma frequency is 3.20 eV at 13° from [10−1], 2.47 along b and 1.92 at 26° from [101], with a root mean square of 2.58. On their own k-mesh, these sums have 0.32 states per eV and atom at the Fermi level.", "The resistivity times λ is 18.0 × 10⁻¹⁶ Ω m² at 9° from [10−1], 29.1 along b and 51.1 at 29° from [101], with a harmonic mean of 27.4."]}, "run_times": {"this_property": ["r²SCAN single point with band energies, 5 runs (7 atoms, 525 k-points): from 10 s (bands at 218 k-points) to 28 s (bands at 1,589 k-points) on 16 vCPUs (Intel Xeon), summing to 80 s.", "BoltzTraP2, band interpolation and Boltzmann transport, 3 runs (7 atoms, 4 bands): from 3 s (218 irreducible k-points) to 13 s (1,589 irreducible k-points) on 4 vCPUs (AMD EPYC), summing to 19 s.", "Together these used 23 vCPU-minutes."]}}